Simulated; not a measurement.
{"formula": "ZrAsS", "space_group": "Immm", "property": "orbital make-up of the electronic states", "method": {"name": "r²SCAN, with Löwdin's projections of the states", "program": "our DFT code", "known_error": "In our tests on 61 crystals, our DFT code and VASP agreed within 0.05 eV on a centre and 1 point on a share nine times in ten, but another choice of orbitals often changes a share by 10 to 60% of itself, and typically moves a centre by 0.1 eV, or by 0.3 for an early metal's d and 0.7 for a metal's p."}, "notes": ["Our DFT code projects the states on free atoms' orbitals, made orthogonal by Löwdin's method, and our own script averages over energy, so counts and shares are approximate.", "A shell's centre is the mean energy of the middle 80% of its filled states, over all its element's atoms, and its marks are the means around their 10% and 90% points. Its count includes its share of the bonds, so a formally empty shell has one too.", "Energies are from the Fermi level, and states are counted down to −17 eV. A shell may have gaps between its marks, so its centre is a mean and needn't be a level. Weight in a distant band can pull a mark far out, and the centre too.", "Densities of states are of both spins, and are converged to about 5%, except beside narrow peaks and in dips. Those at the Fermi level are averaged over about 0.1 eV, so beside a steep edge they take in its tail.", "The rest of the states lies in shells that aren't named, such as most elements' outer s, or in no orbital, as between the atoms. Most metals' empty p shells aren't projected on, so their neighbours' counts and shares take in part of that weight."], "structure": {"cell": {"a": 3.646, "b": 5.111, "c": 12.468}, "sites": [["Zr", "4i", 0, 0, 0.3612], ["As", "4g", 0, 0.2367, 0], ["S", "4j", 0.5, 0, 0.2124]], "relaxed_in": "r²SCAN", "starting_structure": "a calculated one, made by putting other elements into a structure from the Materials Project or the Crystallography Open Database and relaxing it with the learned potential PET-OMat"}, "values": {"filled_shells": {"Zr 4d": {"electrons_per_atom": 2.8, "centre_eV": null, "lower_mark_eV": null, "upper_mark_eV": -0.9}, "As 4s": {"electrons_per_atom": 1.6, "centre_eV": -10.82, "lower_mark_eV": -12.7, "upper_mark_eV": -6.0}, "As 4p": {"electrons_per_atom": 3.5, "centre_eV": -2.92, "lower_mark_eV": null, "upper_mark_eV": -0.9}, "S 3p": {"electrons_per_atom": 4.6, "centre_eV": -3.46, "lower_mark_eV": -5.3, "upper_mark_eV": -1.6}}, "states_at_the_fermi_level_per_eV_per_atom": 0.2, "mean_states_per_eV_per_atom_in_ranges_from_the_fermi_level": {"−1.5 to 0 eV": 0.46, "−0.3 to 0 eV": 0.19, "0 to 0.3 eV": 0.14, "0 to 1.5 eV": 0.15}, "shares_at_the_fermi_level_percent": {"Zr 4d": 57, "As 4p": 27, "S 3p": 11, "As 4s": 1, "the rest": 4}, "states_at_the_fermi_level_per_eV_per_atom_of_its_element": {"Zr 4d": 0.34, "As 4s": 0.006, "As 4p": 0.16, "S 3p": 0.067}}, "ground_state": {"method": "r²SCAN", "program": "our DFT code", "energy_above_hull_meV_per_atom": 0, "magnetic_order": "none"}, "notes_on_the_results": {"notes": ["Part of Zr 4d lies far down, among the s bands, which pull its lower mark down to −9.3 eV, and can pull its centre too, which comes out at −3.14 eV, so neither is given as a value.", "Part of As 4p lies far down, among the s bands, which pull its lower mark down to −7.1 eV, so that isn't given as a value.", "Within 1.5 eV of the Fermi level the density of states, per eV and atom and averaged over about 0.1 eV, is highest (0.92) at −1.30 eV. Within 1.5 eV of the Fermi level it is lowest (0.10) at +0.65 eV."]}, "run_times": {"this_property": ["Our DFT code, r²SCAN single point with density of states (6 atoms, 10×10×10 k-mesh, 19×19×19 k-mesh for the density of states): 24 s on 16 vCPUs (AMD EPYC)."]}}